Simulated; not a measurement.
{"formula": "CaCo4Zn8", "space_group": "I4/mmm", "property": "Bader charges", "method": {"name": "r²SCAN, with Bader's analysis of the density", "program": "our DFT code", "known_error": "In our tests on over 100 crystals, our DFT code's and VASP's mean charges of an element differed by 0.01 e in the median, and by about 0.3 e at most, in perchlorates, where our DFT code's match a calculation with all the electrons."}, "notes": ["Sites are numbered by element in the order of the structure's list, and are given only where an element's atoms differ by 0.05 e or more.", "A Bader charge is not an oxidation state: in a salt it's usually smaller, and in an alloy it also counts how the atoms share the space.", "Our own script averages the atoms' charges, and gives any maximum of the density on a bond between two like atoms of a non-metal or metalloid to those atoms.", "Electrons between the atoms, as in an electride, count as an atom's unless the density has a maximum there.", "The remaining notes are on the crystal's structure and ground state.", "r²SCAN puts the magnetic metals Cr, Fe and Co too low in energy beside many of their compounds, so one that has been made can seem unstable, most of all where that element is among its competing phases.", "r²SCAN can give a metal moments that are too large, or that the real one lacks, and can choose the wrong order."], "values": {"mean_charges_e": {"Ca": 1.37, "Co": -0.29, "Zn": -0.03}, "charges_of_unlike_sites_e": {"Zn1": 0.01, "Zn2": -0.07}, "mean_basin_volumes_Å3": {"Ca": 12.7, "Co": 13.6, "Zn": 14.5}}, "structure": {"cell": {"a": 8.668, "c": 4.882}, "sites": [["Ca", "2a", 0, 0, 0], ["Co", "8f", 0.25, 0.25, 0.25], ["Zn", "8i", 0.3367, 0, 0], ["Zn", "8j", 0.2704, 0.5, 0]], "relaxed_in": "r²SCAN", "starting_structure": "a calculated one from the Alexandria database"}, "ground_state": {"method": "r²SCAN", "program": "our DFT code", "energy_above_hull_meV_per_atom": 29, "magnetic_order": "ferromagnetic"}, "run_times": {"this_property": ["Our DFT code, r²SCAN single point with Bader charges (13 atoms, 640 k-points, spin-polarised): 40 s on 16 vCPUs (AMD EPYC)."]}}